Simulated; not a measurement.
{"material": "amorphous W₆₀B₂₀N₂₀", "nominal_atomic_percent": {"B": 20, "N": 20, "W": 60}, "how_its_cells_were_made": "The learned potential PET-MAD-S 1.6 cooled 6 melts of about 100 atoms (starting temperature 4500 K) at 120 K/ps, with its pressure corrected to DFT's, to 45% of their starting temperature, and then to 300 K in a few ps. VASP, in r²SCAN at one k-point, without spin, then relaxed each glass's atoms and volume at 0 K. Springs keep nitrogen atoms from pairing while a cell is hot, so a real melt might lose that nitrogen as gas. So fast a quench leaves more disorder than a real glass has, and the composition may really crystallise or unmix.", "cell": "Number 6 of 6. One cell's values scatter about the glass's.", "atoms_in_the_cell": {"B": 20, "N": 20, "W": 60}, "structure": {"method": "A learned potential's quench, relaxed in r²SCAN by VASP.", "cubic_cell_side_angstrom": 10.706, "positions_angstrom": {"B": [[10.44, 2.5, 5.98], [4.13, 1.45, 6.37], [4.7, 3.2, 2.38], [8.44, 0.23, 8.64], [4.17, 9.93, 1.33], [0.33, 4.96, 8.82], [5.02, 2.93, 5.84], [0.67, 10.26, 5.18], [0.17, 0.91, 1.18], [2.12, 8.82, 10.49], [6.79, 3.24, 6.1], [7.59, 4.81, 5.91], [1.25, 3.8, 6.13], [8.0, 4.22, 2.69], [9.9, 6.53, 6.11], [5.64, 3.19, 0.84], [5.52, 0.42, 9.46], [8.39, 10.32, 10.29], [0.83, 8.11, 9.74], [3.16, 0.19, 2.46]], "N": [[7.03, 10.63, 2.75], [0.78, 3.78, 1.88], [5.61, 6.17, 3.18], [3.29, 8.93, 6.74], [3.17, 6.16, 6.01], [8.93, 7.69, 3.04], [8.74, 1.74, 3.1], [8.64, 6.25, 0.66], [2.04, 7.94, 4.2], [2.58, 2.29, 0.5], [1.34, 0.71, 8.9], [1.62, 10.51, 6.32], [0.28, 5.65, 3.52], [2.78, 3.32, 8.84], [3.41, 6.75, 2.28], [3.04, 5.01, 0.47], [2.35, 7.02, 8.21], [4.33, 5.53, 8.63], [5.68, 6.88, 6.14], [0.67, 7.54, 1.84]], "W": [[2.31, 2.48, 2.49], [9.49, 3.65, 9.65], [2.53, 8.64, 2.11], [0.03, 8.59, 3.54], [1.88, 1.66, 5.5], [1.98, 9.46, 8.21], [3.43, 1.27, 8.69], [9.69, 2.91, 1.66], [0.91, 2.74, 8.06], [8.2, 8.26, 0.71], [7.45, 6.35, 2.45], [9.6, 8.92, 8.89], [10.03, 8.63, 6.12], [5.33, 4.97, 6.72], [7.4, 4.44, 0.51], [0.98, 0.3, 3.03], [6.4, 10.21, 0.77], [6.73, 2.0, 2.49], [9.08, 5.74, 4.29], [2.84, 6.74, 10.12], [8.58, 2.07, 7.29], [1.5, 3.86, 10.51], [7.32, 1.84, 10.24], [5.14, 10.12, 3.25], [4.9, 3.7, 9.53], [0.34, 6.93, 7.88], [1.24, 6.18, 5.22], [2.06, 0.29, 0.31], [3.0, 9.62, 4.88], [6.01, 4.28, 4.02], [10.52, 0.3, 7.3], [7.85, 9.17, 3.88], [4.75, 5.2, 1.44], [0.06, 9.25, 0.79], [10.15, 1.08, 9.9], [4.21, 1.72, 4.02], [6.82, 9.06, 8.96], [7.3, 4.32, 8.29], [7.84, 10.0, 6.68], [4.47, 1.4, 0.66], [9.78, 4.57, 6.9], [1.6, 5.68, 1.87], [6.43, 1.11, 5.34], [4.28, 7.44, 7.66], [7.78, 6.94, 6.72], [4.8, 10.17, 7.37], [5.82, 8.72, 5.43], [5.28, 7.82, 1.66], [8.52, 3.05, 4.61], [5.91, 1.96, 7.81], [10.61, 6.41, 0.02], [8.87, 0.27, 1.73], [4.25, 9.25, 9.96], [8.33, 6.44, 9.3], [2.44, 5.01, 7.67], [5.71, 6.63, 9.91], [9.45, 0.5, 4.71], [3.23, 4.19, 5.0], [0.47, 3.68, 4.06], [3.97, 6.86, 4.24]]}}, "density": {"method": "The volume that VASP's r²SCAN gave after the learned potential's quench.", "known_error": "Against 31 measured amorphous metals it was 3% high on average, and its root-mean-square error in a change was 9%.", "g_per_cm3": 15.6}, "resistivity": {"method": "Calculated by the Kubo–Greenwood formula, in r²SCAN without spin, by our plane-wave PAW DFT code, at 500 eV on a shifted 3×3×3 mesh. The formula's delta function is broadened to a half-width of 0.1 eV at 1/e of its height. The conductivity is averaged over the axes. The structure is VASP's relaxed one, with no thermal motion, so the temperature enters only by the Fermi function. Spin–orbit coupling, localisation beyond the cell, and a real sample's impurities, voids and surfaces are left out.", "known_error": "It narrowly missed our bar on 93 measured amorphous metals with under 40% of Mn, Fe and Co. It was about 10% low on average, and the root-mean-square error of the logarithm was 26% (32% among films), against 53% for one constant. By a split made afterwards, the 71 that are based on transition metals give 21% against 28%, with 83% of clearly different pairs in the right order, where our bar is 85%. All ten that measure over 300 µΩ cm came out at 0.4 to 0.7 of that. Only one of the 93 held nitrogen, and none was a boride or phosphide of an early transition metal.", "cautions": ["Some of these results are doubtful; see the notes after them."], "at_300_k_microohm_cm": 187.0, "at_other_broadenings_microohm_cm": {"0.05 eV": 174.0, "0.2 eV": 185.0, "0.4 eV": 175.0}, "notes_on_the_results": {"cautions": ["In this cell, the program found no broadening at which the conductivity is level at 300 K.", "Among the checked alloys that were calculated at 100 to 200 µΩ cm, one constant did as well as this method (22%), so a small difference from another such alloy may not be real."]}}, "density_of_states": {"method": "Our sums over the same levels, in r²SCAN without spin, by our plane-wave PAW DFT code, each broadened by exp(−x²/s²) with s = 0.15 eV, and counting both spins.", "known_error": "It wasn't checked against measurements. A measured Sommerfeld coefficient is larger than the bare one, by the electrons' coupling to vibrations and spins.", "at_the_fermi_level_per_ev_and_atom": 0.39}, "run_times": ["r²SCAN ground state and Kubo–Greenwood sums in our DFT code (100 atoms): 170 s on 16 vCPUs (AMD EPYC)."]}